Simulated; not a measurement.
{"formula": "RbCoH3", "space_group": "P6_3/mmc", "property": "electric field gradients and quadrupole couplings", "method": {"name": "r²SCAN", "program": "dft", "known_error": "These runs use the DFT code's usual PAW data, as the ground state did."}, "notes": ["The gradients are for atoms at rest. Vzz is the tensor's principal value of largest size. A coupling is the size of eQVzz/h, for the isotope's tabulated quadrupole moment Q (Stone, IAEA, INDC(NDS)-0833, 2021).", "The gradients are those of the magnetic state, whose order, uneven filling of the orbitals or slight distortion can give a site a gradient or an asymmetry that the structure's symmetry forbids. Where it makes a site's atoms differ, the largest is given. An NQR line leaves out the hyperfine field of that order, which would split it.", "Our tests had no ²H.", "The remaining notes are on the crystal's structure and ground state.", "r²SCAN can give a metal moments that are too large, or that the real one lacks, and can choose the wrong order."], "caution": "Some of these results are doubtful; see the notes after them.", "structure": {"cell": {"a": 5.86, "c": 4.589}, "sites": [["Rb", "2c", "1/3", "2/3", 0.25], ["Co", "2a", 0, 0, 0], ["H", "6h", 0.8789, 0.7578, 0.25]], "relaxed_in": "r²SCAN", "starting_structure": "a calculated one, made by putting other elements into a structure from the Materials Project or the Crystallography Open Database and relaxing it with the learned potential PET-OMat"}, "values": {"sites": {"Rb": {"Vzz_1e21_V_per_m2": 5.26, "asymmetry": 0.01, "isotope": "87Rb", "quadrupole_coupling_size_MHz": 17.0, "highest_NQR_line_MHz": 8.49}, "Co": {"Vzz_1e21_V_per_m2": 0.74, "asymmetry": 0.04, "Vzz_axis": "along c", "isotope": "59Co", "quadrupole_coupling_size_MHz": 7.5, "highest_NQR_line_MHz": 1.61}, "H": {"Vzz_1e21_V_per_m2": -0.57, "asymmetry": 0.36, "isotope": "2H", "quadrupole_coupling_size_MHz": 0.039, "highest_NQR_line_MHz": 0.033}}}, "ground_state": {"method": "r²SCAN", "program": "dft", "energy_above_hull_meV_per_atom": 0, "magnetic_order": "antiferromagnetic", "kind_of_order_is_decided_in_this_method": false}, "notes_on_the_results": {"notes": ["Among the atoms of Co, Vzz lies along 2 different directions.", "By Löwdin's projections in the DFT code, Co's d orbitals hold 7.90 electrons, and dxy + dx²−y² − (dxz + dyz)/2 − dz² is +0.36, with z along the axis of Vzz. These counts move charge from anions to cations, so they compare only between sites with like neighbours, and to about 0.03 electron. A positive imbalance makes Vzz more positive, but uneven p orbitals, which aren't counted, often outweigh it.", "At Rb and H, a coarser mesh of k-points may change the gradient by up to a quarter, or by 0.04 × 10²¹ V/m² where it is small.", "The remaining notes are on the crystal's structure and ground state.", "The ground state's bands, in r²SCAN, touch or overlap only slightly, and that functional can close a real gap."]}, "run_times": {"this_property": ["r²SCAN single point with electric field gradients (20 atoms, 720 k-points, spin-polarised): 51 s on 16 vCPUs (Intel Xeon).", "r²SCAN single point with electric field gradients on a coarser k-mesh as a check, 3 runs (20 atoms, 336 k-points, spin-polarised): 60 to 76 s each on 4 vCPUs (Intel Xeon), summing to 3.4 min.", "r²SCAN search for the lowest filling of the orbitals with electric field gradients on a coarser k-mesh as a check (20 atoms, 336 k-points, spin-polarised): 3.6 min on 4 vCPUs (Intel Xeon).", "r²SCAN single point (20 atoms, 550 k-points, spin-polarised): 41 s on 16 vCPUs (AMD EPYC).", "Together these used 52 vCPU-minutes."]}}